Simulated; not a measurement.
{"formula": "PuICl", "space_group": "P3m1", "property": "optical response and colour of a metal", "method": {"name": "r²SCAN+rVV10", "program": "dft", "known_error": "In our tests on 21 metals, its reflectance near 633 nm missed the measured one by 4 percentage points in the median, but by 19 to 28 in copper, TiN and AuAl₂, and in an earlier test by 38 in VN."}, "notes": ["The spectrum is that of independent particles, without local fields or spin–orbit coupling. The free electrons' damping isn't calculated, but taken as 0.1 eV. The transitions between bands are smeared by 0.1 eV, and their lifetimes, which would smooth peaks and dips, are left out.", "A reflectance is a flat surface's at normal incidence, and the colour is that of its mirror reflection in daylight. They and ε are means over polarisations. The film is free-standing and has that mean ε, and the sunlight is AM1.5G. The sphere is far smaller than the wavelength, and a value for a range is a mean over photon energy. The dip is the lowest clear local minimum from 390 to 750 nm, and its place is only rough.", "These are the figures of the magnetic order that is given, and can change much with that order. The plasma energy and colour can be far off if the moments are false. Correlation, which makes the electrons of a narrow f band heavier, is left out, so the real plasma energies are probably lower. Local fields would change ε most for light polarised perpendicular to its layers. r²SCAN+rVV10 misplaces the f levels of Pu, so the transitions from or to them are unreliable.", "The lowest plasmon is taken as the first energy at which ε₁ rises through zero with an ε₂ under 2, or under 5 if that zero is sharp. The strongest peak of energy loss can lie far higher. Over 8 eV ε₁ often grazes zero, so the plasmon can be many eV wide, and another zero could have counted. Its energy hasn't been tested against measurement.", "The remaining notes are on the crystal's structure and ground state.", "A partly filled 5f shell has several states in r²SCAN, and a calculation can end in one that is up to 0.1 eV per atom above the lowest, with another gap and another ranking of the magnetic orders. In our tests, r²SCAN's volumes for metals with moments on plutonium ran from 6% too small to 10% too large. In our tests, r²SCAN put plutonium's dihalides, Pu₂Cl₅ and Pu₂Br₅ 50 to 150 meV per atom below mixtures of the metal and the trihalide. That is doubtful, since a study of the phase diagram of Pu and PuCl₃ found no lower chloride (Los Alamos report LADC-5728).", "The ground state's moments on plutonium are the spins alone, without the orbital moments that spin–orbit coupling brings. The real moments on plutonium, and their order, may be quite different, and in many such metals they vanish.", "DFT can miss strong correlation in the 5f bands of plutonium, so the real states at the Fermi level may be quite different.", "Without a U, r²SCAN+rVV10 can turn an insulating oxide or halide with moments into a metal.", "r²SCAN+rVV10 can give a metal moments that are too large, or that the real one lacks, and can choose the wrong order."], "caution": "The crystal's structure or ground state is in some doubt; see the notes after the results.", "values": {"unscreened_plasma_energy_of_free_electrons_eV": 0.88, "least_unscreened_plasma_energy_over_polarisations_eV": 0.18, "polarisation_of_plasmon_and_onset": "across c", "lowest_plasmon_eV": 12.63, "interband_onset_eV": null, "reflectance_percent": {"450 nm": 11, "550 nm": 10, "633 nm": 12, "650 nm": 13}, "permittivity_at_633_nm": {"ε1": 2.7, "ε2": 1.6}, "dip_in_reflectance": {"wavelength_nm": 540, "reflectance_percent": 10}, "interband_ε2": {"0.5 eV": 25, "0.75 eV": 6.9, "1 eV": 2.8, "1.25 eV": 2.6, "1.5 eV": 2.3, "2 eV": 1.6, "3 eV": 0.99, "5 eV": 2.5}, "colour_CIELAB": {"L*": 39, "a*": 4, "b*": -1, "C*": 4}, "sunlight_absorbed_by_an_opaque_piece_percent": 78, "daylight_through_a_10_nm_film_percent": 85, "width_of_hyperbolic_range_eV": 0.32, "absorption_of_a_small_sphere_in_water_um2_per_um3": {"400 to 700 nm": 8.1, "700 to 1350 nm": 15}, "mean_interband_ε2_from_800_to_2500_nm": 6.1}, "structure": {"cell": {"a": 4.114, "c": 6.712}, "sites": [["Pu", "1a", 0, 0, 0], ["I", "1b", "1/3", "2/3", 0.3081], ["Cl", "1c", "2/3", "1/3", 0.7699]], "relaxed_in": "r²SCAN+rVV10", "starting_structure": "a calculated one from the Alexandria database"}, "ground_state": {"method": "r²SCAN+rVV10", "program": "dft", "energy_above_hull_meV_per_atom": 86, "magnetic_order": "ferromagnetic", "kind_of_order_is_decided_in_this_method": false}, "notes_on_the_results": {"notes": ["The free electrons' plasma energy is 0.88 eV (1.1 across c and 0.2 along c). The plasmon is given for light polarised across c, where the crystal conducts best. That polarisation's ε₁ first rises through zero at 1.48 eV, but with an ε₂ of 3.0 that is too damped to count as a plasmon. With such a loss a zero counts only if its width is under a fifth of its energy, and this one's width is 1.35 eV. The lowest zero that is sharp, or has little loss, is the plasmon at 12.63 eV.", "Up to 8 eV, the mean ε₂ of the transitions between bands has a local peak of 3.1 at 4.7 eV. For light polarised across c, the ε₂ of the transitions between bands is already over 1 at 0.3 eV, the lowest energy that is looked at, so no onset is given. But it falls under 1 higher up. Counting only energies below 5 eV, it stays there longest from 3.12 eV, and that stretch ends at 3.38 eV. A clear window, in which it stays under 1 just above the plasmon, is looked for only where the plasmon lies under 5 eV.", "At 633 nm, depending on the polarisation, it reflects 11% across c and 15% along c, a contrast of 4 points.", "Between 0.5 and 5 eV, a small sphere of it in water absorbs with its most prominent peak at 1.05 eV, where its cross-section for each volume is 19 μm² per μm³ and ε is −3.0 + 3.9i for the polarisation that absorbs most. The sphere's plasmon needs ε₁ near −3.5 and a small ε₂.", "From 0.67 eV to 0.99 eV the crystal is hyperbolic: ε₁ is negative for one polarisation and positive for another, and in both larger in size than ε₂. The loss matters least at 0.84 eV, where ε is −9.4 + 6.4i across c and 5.3 + 0.20i along c. Its lower end is set by the negative ε₁, and just beyond it ε is −18 + 18i across c. Its upper end is set by the negative ε₁, and just beyond it ε is −4.1 + 4.2i across c.", "The remaining notes are on the crystal's structure and ground state.", "The magnetic order is undecided, since the lowest states are too close to rank with confidence."]}, "run_times": {"this_property": ["r²SCAN+rVV10 single point with independent-particle optics (3 atoms, 2,560 k-points, 39 empty bands, k·p interpolation between the k-points, spin-polarised): 6.4 min on 16 vCPUs (Intel Xeon)."]}}